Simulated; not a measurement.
{"formula": "CsRbSiO2S", "space_group": "C2/m", "property": "spin–orbit splittings at the band edges", "method": {"name": "r²SCAN with spin–orbit coupling", "program": "dft", "known_error": "In our tests on 11 semiconductors with no atom heavier than tellurium, r²SCAN's split-off energies were typically 5% under the measured ones (in Carrier and Wei, arXiv:cond-mat/0403409), while its gaps are usually too narrow, and its spin splittings have had only one test against measurement (Sakano et al., arXiv:1205.3005)."}, "notes": ["The bands, and so the gap, were made self-consistent with spin–orbit coupling, with no atom moved.", "The crystal has an inversion, which with time reversal keeps every level twofold, so no band's spins are split.", "Coordinates of k are in the reciprocal axes of the conventional cell.", "The remaining notes are on the crystal's structure and ground state.", "The gap in r²SCAN+rVV10 is typically 20 to 30% too narrow, by our tests."], "values": {"r²SCAN_gap_without_the_coupling_eV": 4.15, "r²SCAN_gap_with_the_coupling_eV": 4.15, "valence_top_at": "near k = (0, 0.28, 0)", "conduction_bottom_at": "Γ", "valence_spin_splitting_meV": 0, "valence_spin_splitting_coefficient_α_eV_Å": 0, "conduction_spin_splitting_meV": 0, "conduction_spin_splitting_coefficient_α_eV_Å": 0}, "structure": {"cell": {"a": 12.746, "b": 6.605, "c": 8.531, "beta": 126.12}, "sites": [["Cs", "4i", 0.0889, 0, 0.3169], ["Rb", "4i", 0.3544, 0, 0.2564], ["Si", "4i", 0.3984, 0, 0.8348], ["O", "4g", 0, 0.3207, 0], ["O", "4i", 0.3912, 0, 0.6427], ["S", "4i", 0.2189, 0, 0.7916]], "relaxed_in": "r²SCAN+rVV10", "starting_structure": "a calculated one from the Open Quantum Materials Database"}, "ground_state": {"method": "r²SCAN+rVV10", "program": "dft", "energy_above_hull_meV_per_atom": 72, "magnetic_order": "none"}, "notes_on_the_results": {"notes": ["Without the coupling, neither edge is a threefold level that lies clear of the other bands, so no split-off energy is given."]}, "run_times": {"this_property": ["r²SCAN single point, 2 runs (12 atoms): 11 s (36 k-points) and 25 s (144 k-points) on 4 vCPUs (Intel Xeon).", "r²SCAN single point with band energies (12 atoms, 36 k-points, bands at 78 k-points): 11 s on 16 vCPUs (Intel Xeon).", "r²SCAN single point with band energies (12 atoms, 36 k-points, bands at 14 k-points): 8 s on 4 vCPUs (Intel Xeon).", "r²SCAN+SOC single point with band energies (12 atoms, 36 k-points, with a search for the band edges over many further k-points): 13 s on 16 vCPUs (Intel Xeon).", "Together these used 9.3 vCPU-minutes."]}}